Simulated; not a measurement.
{"property": "capture of carriers at a defect's level", "host": "wurtzite GaN", "formula": "GaN", "space_group": "P6_3mc", "defect": "Ca on a site of Ga next to F on a site of N", "symbol": "Ca_Ga–F_N", "level": "(0/-1)", "series": ["Capture at the levels of Ca_Ga–F_N in wurtzite GaN", "Capture at the (0/-1) level of Ca_Ga in wurtzite GaN, alone and with a neighbouring defect", "Capture at the (0/-1) level of F_N in wurtzite GaN, alone and with a neighbouring defect"], "method": "Every value is calculated by DFT, and not measured, in our plane-wave PAW DFT code. Each is under its method's name: the screened hybrid HSE06; DD-r²SCAN, which is r²SCAN with a share of 1/ε∞ = 0.184 of unscreened exact exchange; the middle-range hybrid HISS; or plain r²SCAN, whose gap is too narrow. The cell has 156 sites, on r²SCAN's lattice, with one mean-value k-point and smooth cutoffs centred on 510 eV (HSE06 and HISS) and 570 eV (DD-r²SCAN and r²SCAN). Each charge's start came from a search of many sites, shapes and spins in r²SCAN and HSE06, on an earlier build. HSE06 relaxed those starts. To find two states that a downhill path joins, one charge's structure is then given the other charge and relaxed. Each method relaxed both states at those spins, and followed each along the line through the minima, with closed shells kept unpolarised. Lower electronic states were searched for at both minima's structures, and not at the other points. The points take a looser SCF tolerance than the default, which moved a test's energy by under 0.2 meV. Where the carrier leaves its orbital on the defect, the difference of the two curves is extended as a straight line. Levels have Kumagai and Oba's correction (Phys. Rev. B 89, 195205), and count from that method's own band edges. The ions beyond the cell are added, as a second vibration that a point charge displaces, to the relaxation energies, Huang–Rhys factors, light, barriers and cross-sections. Cross-sections follow Alkauskas, Yan and Van de Walle (Phys. Rev. B 90, 075202), on each method's anharmonic curves. All take HSE06's electron–phonon coupling with the bands within 26 meV of the edge, uncorrected for the cell's charge, and a point charge's Sommerfeld factor at HSE06's harmonic mean mass. That analysis is by our own code. There is no spin–orbit coupling, dispersion term, vibrational entropy or narrowing of the gap by vibrations.", "lab_check": {"result": "This kind missed most of the marks that were set before it was compared with measurements. Only its levels passed. The figures are HSE06's, mostly for Si, Ge and GaN, and no gate oxide or silicon nitride was checked.", "levels": "Passed in HSE06 and DD-r²SCAN, and missed in the other two. 55 of 57 were found, and missed by 0.13 eV on average (10% of the gap), and by up to 0.67. DD-r²SCAN's missed by 0.13, HISS's by 0.18 and r²SCAN's by 0.28. Differences within a host missed by 0.14 eV, which is 90% of their mean size, though those over 0.2 eV had the right sign in 93% of pairs. The only three in oxides (Ga₂O₃ and ZnO) were all about 0.4 eV too shallow (34 to 71% of their depth). HSE06's gaps of GaN and AlN are 8% too narrow, and the other hybrids' 5 to 16% too wide. Oxides' gaps may be further off.", "relaxation_energies": "Missed. 20 were too large by 0.17 eV on average (53% of the measured mean), as an offset and not a factor, and the other hybrids' were larger still. In GaN about 0.07 eV of that comes from how the measured ones are defined. Changes within a host were good to 28%, and those over 0.1 eV had the right sign in 96% of pairs. Ten phonon energies were 37% too low, largely as they leave out the ions beyond the cell.", "light": "Missed. All 16 energies were too low, by 0.45 eV on average (17%; DD-r²SCAN's missed by 12% and HISS's by 11%) and by up to 1.3 in ZnO, though changes over 0.2 eV within a host all had the right sign. Ten widths in GaN were within 11% on average, but their order was unreliable.", "cross_sections": "Missed badly. 30 of 44 got a value. The 16 that release under three times their relaxation energy were off by a median factor of 10, and by up to 10⁵. The other 14 were off by a median factor of about 6,000, and by up to 10¹⁰ or more, nearly all too low, as were all 7 at attractive centres.", "barriers": "Missed. The cross-sections' own had a value for only 11, which missed by 0.02 eV on average, or as much as their size. Of the 16 classical barriers on the curves, 8 were under 0.1 eV, and the rest were 0.12 to 2.3 eV. So a high barrier or a small cross-section here doesn't show that the real capture is slow."}, "known_error": "A random sample, of 69 levels of 25 defects, was repeated in HSE06 in a cell about twice as large, at one k-point. In gaps over 2 eV the levels moved by 0.3% of the gap on average, the relaxation energies by 1.5% of their mean and the barriers by 5% of theirs. In narrower gaps those were 1.3%, 7% and 27%, the last mostly in a few cases. Cross-sections typically moved under twofold, but at worst by over 10⁵ (in Ge). By the later, fuller set of those repeats, about one in nine distances between the minima, and one in seven Huang–Rhys factors, moved by 10% or more. Searching 26 crossings in all coordinates changed their barriers by about 20% of their mean, and lowered 5 by over 0.1 eV. In a small cell, VASP's HSE06 repeated 172 sums of the two relaxation energies to 0.3% of their mean in the wider gaps, and to 0.5% in the narrower. In one more it ended in another electronic state, and was 55% higher. A barrier that rests on an extended curve is rough. Searching 61 defects again, with three times the random moves, found a lower state at 7 of their 183 stable charges (4%).", "definitions": "Q is the mass-weighted distance along the straight line from the higher charge's minimum (x = 0) to the lower's (x = 1). A charge's relaxation energy is its energy at the other's structure above its own minimum. Its phonon energy is from the cell's curvature along Q about that minimum, and its Huang–Rhys factor counts the phonons in its relaxation. A barrier on the curves is the least classical energy at which the two states meet, with the carrier at its band's edge. Tunnelling or a crossing off the line can make a real activation energy far lower, and a repulsive centre's field adds to it. Marcus's is (released − λ)²/4λ, for the mean relaxation energy λ, where the two are within twofold. A capture is inverted if it releases more than the final charge's relaxation energy. Light's energies are vertical ones, between the level and that band's edge. They're given where they lie in the gap and both charges keep the carrier on the defect, and don't show that it glows. A width is at half height, for a Gaussian. It takes one vibration along the line for all those in the cell, and so is narrower than they would give wherever soft and stiff ones both take part. A cross-section is for direct capture by many phonons alone, into one final structure, and is the coefficient over √(3kT/m), with the density-of-states mass. It leaves out capture through excited or hydrogen-like states, other vibrations, Auger capture and light, so a real one can be far larger. The carrier is taken to be in its band, though many oxides trap holes by themselves. A host's atom between the sites, with an empty site beside it, has sometimes just swung aside by about 1 Å, with its bonds whole. A small v is a vacancy.", "notes_with_values_in_HSE06_unless_they_name_another_method": ["Some of these results are doubtful; see the notes after them."], "band_gap_eV": {"HSE06": 3.21, "DD-r²SCAN": 3.69, "HISS": 4.06, "r²SCAN": 2.36}, "level_above_valence_band_eV": {"HSE06": 2.93, "DD-r²SCAN": 3.22, "HISS": 3.46, "r²SCAN": 2.35}, "distance_between_the_minima_u½Å": {"HSE06": 5.77, "DD-r²SCAN": 5.73, "HISS": 5.69, "r²SCAN": 5.89}, "longest_move_of_an_atom_Å": {"HSE06": 0.73, "DD-r²SCAN": 0.7, "HISS": 0.69, "r²SCAN": 0.74}, "part_of_each_relaxation_energy_from_ions_beyond_the_cell_eV": 0.14, "states": [{"charge": 0, "net_spin_μB": 1, "structure_in_HSE06": "One F lies 0.72 Å from a 4-fold site of N, with 2 Ga at 1.96 to 1.98 Å and 1 Ca at 2.18 Å. One Ca lies on a 4-fold site of Ga, with 1 F at 2.18 Å and 3 N at 2.21 to 2.24 Å. Those two atoms are 2.18 Å apart.", "relaxation_energy_eV": {"HSE06": 1.52, "DD-r²SCAN": 1.57, "HISS": 1.68, "r²SCAN": 1.44}, "phonon_energy_meV": {"HSE06": 20, "DD-r²SCAN": 20, "HISS": 21, "r²SCAN": 19}, "Huang_Rhys_factor": {"HSE06": 72.0, "DD-r²SCAN": 72.0, "HISS": 75.0, "r²SCAN": 70.0}}, {"charge": -1, "net_spin_μB": 0, "structure_in_HSE06": "One F lies between the sites, with 2 Ga at 1.88 to 2.12 Å and 1 Ca at 2.13 Å. One Ca lies on a 4-fold site of Ga, with 1 F at 2.13 Å and 3 N at 2.21 to 2.25 Å. A 4-fold site of N is empty, 1.24 Å from the F and 1.86 Å from the Ca. Those two atoms are 2.13 Å apart.", "relaxation_is_a_rough_one_from_an_extended_curve_in": "r²SCAN", "relaxation_energy_eV": {"HSE06": 1.02, "DD-r²SCAN": 1.05, "HISS": 1.16, "r²SCAN": 0.91}, "phonon_energy_meV": {"HSE06": 21, "DD-r²SCAN": 21, "HISS": 22, "r²SCAN": 21}, "Huang_Rhys_factor": {"HSE06": 42.0, "DD-r²SCAN": 44.0, "HISS": 48.0, "r²SCAN": 38.0}}], "electron_capture": {"reaction": "Ca_Ga–F_N(0) + e⁻ → Ca_Ga–F_N(-1)", "centre": "neutral", "energy_released_eV": {"HSE06": 0.28, "DD-r²SCAN": 0.47, "HISS": 0.6, "r²SCAN": 0.02}, "Marcus's_barrier_eV": {"HSE06": 0.19, "DD-r²SCAN": 0.14, "HISS": 0.12, "r²SCAN": 0.29}, "absorbed_light_that_frees_the_carrier_eV": {"HSE06": 1.8, "DD-r²SCAN": 2.04, "HISS": 2.28, "r²SCAN": 1.45}, "direct_multiphonon_cross_section_at_300_K_cm²": {"HSE06": 5e-17, "DD-r²SCAN": 1.3e-15, "HISS": 4.3e-15, "r²SCAN": 3.4e-19}, "its_range_among_the_hybrids_in_decades": 1.9, "in_HSE06": {"coupling_eV_per_u½Å": 0.11, "coupling_taken_at": "Ca_Ga–F_N(-1)", "Sommerfeld_factor_at_300_K": 1.0, "coefficient_at_300_K_cm³_per_s": 1.3e-09, "cross_section_cm²": {"150 K": 9.1e-20, "450 K": 4.7e-16}, "its_activation_energy_near_300_K_eV": 0.17}}, "hole_capture": {"reaction": "Ca_Ga–F_N(-1) + h⁺ → Ca_Ga–F_N(0)", "centre": "attractive", "energy_released_eV": {"HSE06": 2.93, "DD-r²SCAN": 3.22, "HISS": 3.46, "r²SCAN": 2.35}, "barrier_rests_on_an_extended_curve_in": "HSE06, DD-r²SCAN and r²SCAN", "Marcus's_barrier_eV": {"HSE06": 0.55, "DD-r²SCAN": 0.7, "HISS": 0.73, "r²SCAN": 0.29}, "emitted_light_eV": {"HSE06": 1.41, "DD-r²SCAN": 1.65, "HISS": 1.78, "r²SCAN": 0.91}, "its_width_at_0_K_eV": {"HSE06": 0.45, "DD-r²SCAN": 0.46, "HISS": 0.48, "r²SCAN": 0.42}, "doubts_on_the_cross_section": "An attractive centre often captures much faster through its hydrogen-like states.", "direct_multiphonon_cross_section_at_300_K_cm²": {"HSE06": 9.1e-20, "DD-r²SCAN": 2.1e-21, "HISS": 1e-21, "r²SCAN": 7e-17}, "its_range_among_the_hybrids_in_decades": 2.0, "in_HSE06": {"coupling_eV_per_u½Å": 0.028, "coupling_taken_at": "Ca_Ga–F_N(-1)", "Sommerfeld_factor_at_300_K": 12.0, "coefficient_at_300_K_cm³_per_s": 9.2e-13, "cross_section_cm²": {"150 K": 5.9e-21, "450 K": 8.4e-19}, "its_activation_energy_near_300_K_eV": 0.13}}, "agreement_between_methods": {"the_level_lies": {"in the gap's upper half": "HSE06, DD-r²SCAN, HISS and r²SCAN"}, "the_lower_barrier_on_the_curves_is": {"the electron's": "HSE06, DD-r²SCAN and HISS", "the hole's": "r²SCAN"}, "the_electron's_capture_is": {"not inverted": "HSE06, DD-r²SCAN, HISS and r²SCAN"}, "the_hole's_capture_is": {"inverted": "HSE06, DD-r²SCAN, HISS and r²SCAN"}, "range_of_λ_among_the_hybrids_as_percent_of_its_mean": 12}, "atoms_in_HSE06": {"orbital_that_takes_the_carrier": "By Löwdin's projections at x = 0.43 and one k-point, which can make like atoms differ, it has 40% on Ga3 (mostly p), 8% on Ga1 (mostly p) and 7% on N9 (mostly p), and 9% on the half of the atoms that is furthest from the defect.", "bonds_and_near_distances_that_change_most_Å_from_0_to_-1": ["Ga1–F1 1.961 → 2.118", "Ga1–N4 1.900 → 2.039", "Ga3–N8 1.957 → 2.080", "Ga2–F1 1.977 → 1.877", "Ga1–N6 1.905 → 1.962", "Ga1–N5 1.888 → 1.939"], "columns": "atom | place at x = 0, in Å from the defect's middle | move to x = 1, in Å | moments at x = 0 and 1, in μB | Bader charges likewise", "nearest_atoms": ["F1 | 0.95 -0.19 -0.50 | -0.33 0.55 -0.33 | 0.07 0.00 | -0.86 -0.86", "Ca1 | -0.95 0.19 0.50 | -0.04 0.01 0.06 | 0.10 0.00 | 1.47 1.47", "Ga1 | 2.41 0.46 0.64 | -0.26 -0.29 -0.01 | 0.02 0.00 | 1.71 1.45", "Ga2 | 0.59 -0.59 -2.40 | -0.03 0.02 -0.06 | 0.01 0.00 | 1.73 1.74", "N1 | -2.84 -0.74 -0.15 | -0.01 0.01 -0.02 | 0.00 0.00 | -1.74 -1.74", "N2 | -1.04 0.29 2.73 | 0.00 0.00 0.05 | 0.00 0.00 | -1.74 -1.75", "N3 | -1.03 2.34 -0.14 | -0.04 0.01 0.00 | 0.01 0.00 | -1.74 -1.72", "Ga3 | 0.50 -2.56 0.65 | 0.19 0.26 -0.02 | 0.37 0.00 | 1.17 0.86", "N4 | 2.18 2.21 -0.07 | 0.00 -0.10 0.05 | 0.00 0.00 | -1.68 -1.66", "N5 | 3.78 -0.61 -0.08 | -0.03 -0.02 -0.01 | 0.00 0.00 | -1.68 -1.68", "N6 | 2.14 0.30 2.52 | 0.01 0.00 0.07 | 0.01 0.00 | -1.68 -1.68", "N7 | 2.13 -3.38 -0.06 | 0.05 -0.03 0.00 | 0.04 0.00 | -1.68 -1.69", "N8 | -1.09 -3.42 -0.07 | 0.10 0.13 0.02 | 0.08 0.00 | -1.68 -1.68", "N9 | 0.55 -2.50 2.60 | 0.01 0.02 0.01 | 0.09 0.00 | -1.68 -1.69"]}, "curves_in_HSE06": {"columns": "x | Q in u½Å | the cell's energy in eV above its own minimum, of Ca_Ga–F_N(0) | of Ca_Ga–F_N(-1). Brackets mark a point that the curve leaves out, as one charge's electrons are changing their state there or before it, and a dash one that wasn't obtained.", "points": ["-1.20 | -6.92 | 2.591 | (3.588)", "-0.89 | -5.15 | 1.405 | (2.471)", "-0.60 | -3.48 | 0.619 | (1.730)", "-0.31 | -1.79 | 0.156 | (1.237)", "0.00 | 0.00 | 0.000 | 0.872", "0.14 | 0.83 | 0.030 | 0.719", "0.29 | 1.65 | 0.117 | 0.562", "0.43 | 2.47 | 0.258 | 0.404", "0.57 | 3.30 | 0.451 | 0.254", "0.71 | 4.12 | 0.699 | 0.125", "0.86 | 4.95 | 1.005 | 0.035", "1.00 | 5.77 | 1.375 | 0.000", "1.30 | 7.49 | 2.369 | 0.191", "1.51 | 8.73 | (3.260) | 0.638", "1.73 | 9.97 | – | 1.438", "1.93 | 11.17 | – | 2.651"]}, "host_crystal": {"primitive_cell_Å": ["3.1839 0.0000 0.0000", "-1.5920 2.7574 0.0000", "0.0000 0.0000 5.1846"], "supercell_matrix": [[3, -1, 1], [-2, -3, 2], [1, -2, -2]], "nearest_image_Å": 12.6, "means_over_directions_in_r²SCAN": {"optical_permittivity": 5.43, "static_permittivity": 9.95, "mean_longitudinal_optical_phonon_meV": 91}, "masses_of_one_band_and_valley_in_HSE06": {"electron": {"density_of_states": 0.2, "harmonic_mean": 0.2}, "hole": {"density_of_states": 1.4, "harmonic_mean": 0.51}}}, "notes_on_the_results": {"notes_with_values_in_HSE06_unless_they_name_another_method": ["Ca_Ga–F_N(0) is never the lowest charge (a negative U), by at least 0.19 eV: +1 and -1 are equal at 3.12 eV from the valence band's edge.", "In Ca_Ga–F_N(-1), F has left its site.", "In HSE06, DD-r²SCAN, HISS and r²SCAN an atom moves by over 0.6 Å, so one straight vibration describes the change only roughly."]}, "run_times": ["HSE06 relaxation and search for lower electronic states in our DFT code, 3 runs (156 atoms): 20 to 27 s each on one H100.", "HSE06 in our DFT code: both charges' relaxations, the points of both curves, and the searches for lower electronic states (156 atoms): 191 s on one H100.", "HSE06 relaxation of the perfect supercell, and band edges in the primitive cell, in our DFT code (156 atoms): 16 s on one H200.", "HSE06 electron–phonon couplings with the band edges in our DFT code (156 atoms): 132 s on one H100.", "DD-r²SCAN in our DFT code: both charges' relaxations, the points of both curves, and the searches for lower electronic states (156 atoms): 265 s on one H100.", "DD-r²SCAN relaxation of the perfect supercell, and band edges in the primitive cell, in our DFT code (156 atoms): 23 s on one H200.", "HISS in our DFT code: both charges' relaxations, the points of both curves, and the searches for lower electronic states (156 atoms): 270 s on one H100.", "HISS relaxation of the perfect supercell, and band edges in the primitive cell, in our DFT code (156 atoms): 27 s on one H200.", "r²SCAN in our DFT code: both charges' relaxations, the points of both curves, and the searches for lower electronic states (156 atoms): 1,085 s on 32 vCPUs (Intel Xeon 6975P-C).", "r²SCAN relaxation of the perfect supercell, and band edges in the primitive cell, in our DFT code (156 atoms): 24 s on 32 vCPUs (AMD EPYC)."]}